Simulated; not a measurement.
{"fragment": "SiOC(CH3)(CHC(CH3)(O))", "formula": "SiC5H7O2", "face": "CoSi₂(111)", "about": "Part of a network of reactions for the thermal atomic layer deposition of CoSi2 on itself. The slab was cut from the crystal at rev-vdW-DF2's lattice (a = 5.349 Å), and is 10.7 Å thick, with its lowest 50% of atoms held and Si outermost. In rev-vdW-DF2 it had the lowest surface energy of 18 endings of 9 low-index faces that aren't polar, each in its smallest cell, at chemical potentials midway between those of the film's equilibria with its two neighbouring solids. In rev-vdW-DF2's tests of this slab with Cl, CO and an adatom, a finer k-mesh than the energies' moved an energy of adsorption by up to 0.02 eV (1.6%), a wider cell (where the site was the same) by 0.01 eV (1.2%), and more held layers by 0.09 eV (7.5%), where the percentages are of those energies' mean size.", "method": "Plane-wave PAW DFT. rev-vdW-DF2 made the structures and vibrations, from starts that learned potentials proposed, and r²SCAN+rVV10, optB88-vdW and RPBE are single points on those structures. optB88-vdW is close kin to rev-vdW-DF2, so their agreement shows little, and RPBE has no dispersion, so it binds large fragments too weakly. A star marks what is adsorbed. Each fragment is alone in its cell on a clean face, where a film that grows is crowded and rough. Energies are electronic, with no zero-point energy unless they say so. The slab is Co36Si72, with its lowest 54 atoms held, in a cell of 1.12 nm² by 27.5 Å, with a dipole correction. Its k-mesh is 2×2 shifted for structures and 3×3 shifted for energies, which are extrapolated from a Gaussian smearing of 0.2 eV. Each energy had a search for lower electronic states. rev-vdW-DF2's also tested for a magnet, and the other methods have spin only where it found one. Free molecules and solids were relaxed in rev-vdW-DF2 too, in cells and meshes of their own, and each method has one cutoff for them and the slab. Atoms count as bonded within 1.22 times the sum of their covalent radii plus 0.1 Å, and hollows of different stacking aren't told apart. Wavenumbers are with the slab held still, so by the reduced mass the stretch of a bond to one of its atoms is too low, by up to about half where that atom is much the lighter.", "search": "The learned potential PET-MAD relaxed 112 starts, which were made by docking it at random sites. It then tried 96 changes to the lowest. Another learned potential relaxed 144 more starts. DFT relaxed 5 of the proposed structures.", "known_errors": ["Against 9 binding energies of H, O and small molecules on Ru, Rh and Ir, derived from measurements, the mean absolute error was 0.33 eV (29% of the mean size) in rev-vdW-DF2, 0.49 (43%) in r²SCAN+rVV10, 0.33 (29%) in optB88-vdW and 0.29 (25%) in RPBE. In rev-vdW-DF2, all of them were too strong. RPBE's error is mostly that of NH₃ and two alkanes, which it binds too weakly or not at all. In rev-vdW-DF2, 7 differences between them of over 0.2 eV (0.61 on average) were 25% off, and 100% had the right sign. So rev-vdW-DF2 missed our pass mark (0.2 eV and 25%, with differences under 50% off and 85% right in sign). Trends between faces are barely tested. No measured case had a halogen, a precursor or a large ligand, or was on Mo or a compound.", "A random 75 early fragments were searched again, about three times as hard and from another seed. In rev-vdW-DF2 that found a state over 0.1 eV lower (3% of a mean formation energy) in 6 of them, by at most 0.8 eV. The larger ones among them had had about 50 to 65 starts on PET-MAD, where later ones have 112."], "first_starts_that_became_something_else_on_PET-MAD": {"cyclo[C(CH3)CHC(CH3)OSiO]*": 12, "acac* + Si*": 7, "cyclo[C(CH3)(CHC(CH3)(O))OSi]*": 4, "CH3CCHC(CH3)O* + SiO*": 2, "others": 3}, "formation_energy_eV": {"reaction": "5 CH4(g) + 2 H2O(g) + SiH4(g) → SiOC(CH3)(CHC(CH3)(O))* + 10.5 H2(g)", "rev-vdW-DF2": 3.85, "r²SCAN+rVV10": 4.15, "optB88-vdW": 3.86, "RPBE": 5.7, "range": "1.85 eV, 42% of their mean size (0.30 eV without RPBE)", "signs": "agree"}, "in_rev-vdW-DF2": {"bonded": "O to 1 Si; Si to 3 Co and 4 Si", "bonds_to_the_slab_Å": {"O6–Si(s)": [1.81], "Si15–Si(s)": [2.42, 2.44, 2.44, 2.49], "Si15–Co(s)": [2.43, 2.45, 2.45]}, "own_bonds_Å": {"C1–C5": 1.49, "C5–O6": 1.3, "C5–C7": 1.41, "C7–C9": 1.38, "C9–C10": 1.49, "C9–O14": 1.33, "O14–Si15": 1.72}, "bader_charge_e": -0.16, "bader_charges_e": {"C1": 0.01, "C5": 0.72, "O6": -1.31, "C7": -0.01, "C9": 0.62, "C10": 0.02, "O14": -1.35, "Si15": 0.88}, "work_function_eV": {"clean": 5.15, "with_it": 3.78}, "d_band_centre_of_the_bonded_atoms_when_clean_eV": -1.26, "largest_move_of_a_slab_atom_Å": 0.31, "poses_and_their_eV_above_it_on_the_structures_mesh": [["O to 1 Si; Si to 3 Co and 4 Si", 0.0], ["O to 1 Co and 1 Si; C to 1 Si; Si to 3 Co and 4 Si", 0.01], ["O to 1 Si; C to 1 Si; Si to 3 Co and 4 Si", 0.06], ["O to 1 Si; C to 1 Si; Si to 1 Co and 2 Si", 0.19], ["O to 1 Si; C to 1 Co; C to 1 Si; Si to 1 Co and 2 Si", 0.21]], "structure_Å": "C1 0.00 0.00 3.51; H2 0.43 0.63 2.70; H3 0.83 -0.63 3.87; H4 -0.37 0.64 4.32; C5 -1.06 -0.86 2.92; O6 -0.65 -1.67 1.99; C7 -2.40 -0.79 3.36; H8 -2.64 0.03 4.04; C9 -3.38 -1.75 3.19; C10 -4.72 -1.64 3.82; H11 -4.81 -0.76 4.47; H12 -5.48 -1.58 3.03; H13 -4.95 -2.56 4.39; O14 -3.19 -2.88 2.50; Si15 -3.17 -3.01 0.78; Si(s) -1.07 -1.80 0.24; Si(s) -3.16 -2.99 -1.66; Co(s) -4.95 -4.02 -0.55; Co(s) -1.37 -3.98 -0.52; Co(s) -3.11 -0.94 -0.53; Si(s) -3.15 -5.32 0.07; Si(s) -5.16 -1.81 0.02"}, "run_times": ["a search for a fragment's poses with the learned potential PET-MAD (123 atoms): 1,653 s on 16 vCPUs (AMD EPYC).", "relaxations with a learned potential, and not DFT (123 atoms): 36 s on one shared H100.", "rev-vdW-DF2 relaxation of a slab, 6 runs (108 to 123 atoms): 32 to 209 s each on 16 vCPUs (AMD EPYC).", "rev-vdW-DF2 single point on a slab, with a search for lower electronic states, 4 runs (108 to 123 atoms): 19 to 455 s each on 16 vCPUs (AMD EPYC).", "r²SCAN+rVV10 single point on a slab, with a search for lower electronic states, 2 runs (108 to 123 atoms): 115 to 250 s each on 16 vCPUs (AMD EPYC).", "optB88-vdW single point on a slab, with a search for lower electronic states, 2 runs (108 to 123 atoms): 45 to 83 s each on 16 vCPUs (AMD EPYC).", "RPBE single point on a slab, with a search for lower electronic states, 2 runs (108 to 123 atoms): 34 to 64 s each on 16 vCPUs (AMD EPYC).", "rev-vdW-DF2 force constants of an adsorbate by finite differences in the DFT code, 3 runs (123 atoms): 575 to 705 s each on 16 vCPUs (AMD EPYC)."]}